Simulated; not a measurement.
{"material": "amorphous SiO₂/largely crystalline HfO₂ with an oxide layer of 75% Ti and 25% Li", "family": "dipole layers between amorphous silica and largely crystalline hafnia", "design": {"dopant": "Li", "codopant": "Ti", "share": 75}, "added_cations_1e14_per_cm2": {"Li": 1.81, "Ti": 5.44}, "method": "Learned potentials made this structure. NEP89 quenched the two films, and PET-MAD relaxed them, and then, with every mass set to 25 u, melted the middle of the stack at 5000 K, held it at 3200 K for 4.5 ps, cooled it to 1400 K in 9 ps and then to 100 K, and relaxed it. r²SCAN at 500 eV (PAW, Γ point, dipole correction) then relaxed it for up to 12 steps, towards 0.12 eV/Å. Atoms tagged 0 stayed where the potentials put them, and those tagged 2 moved as one body. The undoped stacks' and crystalline oxides' values were calculated beforehand in the DFT code, with the same PAW files. A threshold shift is the vacuum step of a blank, which is the same stack with a layer of HfO₂, less this stack's.", "check_against_measurements": "This method missed its check: for six elements, differences between mean shifts were 0.32 V off, where 0.25 was allowed and predicting no change gives 0.44. That supports a large change's direction, and not its size. The other quantities are unchecked. No measured shift was compared for Li. Measured with Ti alone, in other stacks: about +0.25 V for 1 nm of its oxide (Maeng et al., Applied Physics Letters 96, 082905, 2010).", "limits": "There is no silicon channel, gate metal or fixed charge, and the layer was put at the interface by hand. The potentials have no explicit long-range electrostatics. PET-MAD's energies favour large dipoles more than r²SCAN's do, so it probably exaggerates differences between layers. The slab's free faces can set its gap. The melt's height is fixed by an assumed volume for each oxide, which the added thickness mostly repeats.", "note": "This is one small glass. Its step scatters from glass to glass by 0.6 to 1.2 V, depending on the layer, so only the mean of many is a prediction. A state's shares are as the DFT code divides it among the atoms, and another division would give other shares.", "zero_of_the_shifts": "The blank only adds HfO₂ to HfO₂, which should shift nothing, yet its vacuum step lies 0.26 ± 0.05 V from that of the stack with no layer, for an unknown cause. So the zero of these shifts is unsure by about that much, and those from the blank were mostly more negative than the measured ones.", "threshold_shift_of_all_cells_V": {"mean": -0.454, "standard_error": 0.077, "cells": 128, "mean_from_the_stack_with_no_layer": -0.189}, "r2SCAN": {"vacuum_step_hafnia_less_silica_eV": -1.408, "slab_gap_eV": 2.907, "highest_filled_state_shares": {"O": 0.95, "Si": 0.04, "Hf": 0.0, "Ti": 0.0, "Li": 0.0}, "lowest_empty_state_shares": {"O": 0.24, "Si": 0.0, "Hf": 0.04, "Ti": 0.72, "Li": 0.0}, "threshold_shift_V": -0.117, "largest_force_left_eV_per_angstrom": 0.12, "dopants": {"Li": {"effective_coordination_number": 3.67, "oxygen_bond_angstrom": 1.995, "share_of_its_oxygens_on_Si": 0.5, "share_of_its_oxygens_on_Hf": 0.38}, "Ti": {"effective_coordination_number": 4.29, "oxygen_bond_angstrom": 1.852, "share_of_its_oxygens_on_Si": 0.39, "share_of_its_oxygens_on_Hf": 0.52}}, "Si_O_Si_bridges": 43, "oxygens_on_one_Si": 11, "O_O_bonds": 0}, "structure_from_the_learned_potentials": {"cell_angstrom": [10.5, 10.5, 29.0], "elements": "O Si Si O O O Si O O O O Si O Si Si O Si Si O O O Si Si O O O O O O O O O Si O O O Si Si O O O Si O O O O Si O Si O Si O O O O Si O O Si Si O O Si Si O O Si O Si O O O Hf O O Hf O O Hf O O O Hf Hf Hf O O Hf O O Hf O O Hf O O O Hf O O O O O O Hf Hf O O O O O O O O O O O Hf Hf O O O O O O Hf Hf O O Hf O O Hf Hf Hf O O O O Hf O Hf Hf Hf Ti O O Li O O Ti Li O O O O Ti O O O Ti O Ti Ti O", "tags": "110111100111101011111011101101111001010000000011000001100111110010010000122122112221122122111222111111122111211212221221112122122211222221111221111111111111111111111", "positions_angstrom": [[1.459, 2.586, 9.934], [2.435, 8.569, 9.341], [0.545, 3.571, 9.023], [3.597, 9.684, 9.367], [0.0, 4.655, 10.12], [8.003, 2.878, 12.27], [5.148, 2.632, 15.282], [4.433, 6.752, 5.436], [5.133, 9.379, 5.932], [7.81, 0.403, 13.006], [4.813, 5.396, 9.671], [9.787, 5.879, 10.884], [6.292, 8.656, 12.932], [8.955, 9.348, 7.073], [5.149, 8.88, 11.796], [5.259, 4.156, 5.492], [0.263, 8.622, 11.459], [7.354, 0.734, 14.528], [4.25, 8.731, 15.267], [3.587, 3.103, 11.584], [8.766, 5.282, 11.994], [8.358, 6.497, 8.327], [0.899, 0.478, 13.118], [4.656, 3.954, 14.406], [1.155, 3.615, 12.434], [4.256, 7.725, 7.874], [8.904, 6.665, 9.807], [0.537, 9.407, 12.878], [6.817, 6.023, 8.25], [6.002, 1.628, 14.386], [9.447, 9.16, 10.732], [5.113, 8.658, 18.17], [5.406, 9.809, 9.542], [9.848, 2.943, 8.049], [9.446, 10.3, 8.287], [5.392, 8.22, 10.319], [4.066, 5.213, 5.87], [2.029, 2.65, 11.474], [5.896, 3.523, 7.903], [5.955, 1.586, 5.977], [10.474, 4.151, 5.76], [6.244, 3.152, 6.357], [1.408, 8.662, 8.11], [2.59, 8.597, 5.869], [10.284, 9.016, 6.148], [8.441, 7.936, 7.647], [7.536, 4.27, 11.639], [8.823, 1.117, 10.557], [6.064, 0.06, 6.591], [7.864, 3.404, 6.17], [1.165, 8.214, 6.577], [2.559, 4.74, 5.423], [1.379, 4.453, 7.926], [7.134, 9.824, 9.573], [1.997, 1.088, 12.039], [1.242, 4.994, 6.374], [0.971, 6.608, 6.406], [2.678, 6.938, 9.559], [8.68, 1.435, 12.128], [8.664, 10.208, 9.742], [5.122, 10.432, 11.153], [7.208, 4.162, 10.051], [9.262, 3.897, 6.835], [3.867, 6.323, 8.663], [0.197, 6.998, 11.649], [5.434, 0.229, 8.091], [4.122, 8.143, 6.276], [1.582, 9.035, 10.643], [6.134, 4.733, 8.964], [9.126, 5.378, 7.476], [7.634, 10.082, 6.434], [3.843, 5.244, 7.47], [3.318, 8.866, 17.096], [5.488, 7.675, 21.76], [5.487, 10.398, 21.567], [1.872, 10.457, 19.419], [8.988, 7.675, 21.759], [7.24, 5.189, 23.522], [7.066, 7.556, 18.115], [8.666, 1.526, 17.893], [8.99, 10.398, 21.568], [0.237, 2.748, 23.572], [8.988, 3.896, 23.149], [9.018, 5.03, 19.34], [6.826, 2.609, 18.235], [3.737, 5.189, 23.522], [8.986, 2.424, 21.759], [3.246, 7.177, 14.006], [3.737, 7.997, 23.574], [7.237, 2.747, 23.577], [8.978, 0.234, 19.362], [0.283, 1.072, 19.964], [7.146, 1.193, 19.946], [8.989, 9.145, 23.15], [0.238, 7.997, 23.573], [0.238, 10.44, 23.524], [9.854, 4.084, 15.112], [1.77, 4.966, 19.439], [7.184, 6.494, 19.857], [9.004, 6.824, 17.881], [3.879, 1.896, 15.885], [5.822, 0.939, 17.728], [10.35, 9.492, 18.555], [0.237, 5.19, 23.522], [1.988, 3.895, 23.148], [5.554, 5.521, 15.82], [3.646, 5.941, 19.906], [1.647, 8.048, 16.454], [7.238, 10.438, 23.524], [2.806, 4.108, 17.87], [0.594, 2.141, 16.897], [8.989, 5.149, 21.564], [7.385, 3.956, 19.697], [1.988, 10.398, 21.567], [5.488, 5.149, 21.566], [5.488, 2.424, 21.761], [8.597, 4.046, 17.454], [5.488, 3.896, 23.149], [7.237, 6.56, 22.048], [0.928, 5.68, 17.523], [8.482, 1.616, 15.278], [0.36, 6.517, 19.861], [1.988, 2.423, 21.759], [5.181, 6.621, 14.148], [3.738, 2.748, 23.575], [3.737, 1.309, 22.05], [5.436, 5.021, 19.546], [7.238, 7.997, 23.576], [1.987, 5.149, 21.566], [1.988, 9.145, 23.15], [0.125, 3.906, 19.586], [2.279, 8.534, 18.926], [0.237, 6.559, 22.048], [5.489, 9.145, 23.15], [0.236, 1.309, 22.049], [1.987, 7.675, 21.757], [3.738, 10.439, 23.525], [1.497, 5.982, 14.543], [5.82, 5.888, 17.769], [0.495, 7.685, 18.09], [7.506, 9.284, 19.042], [7.237, 1.309, 22.05], [3.737, 6.56, 22.048], [5.596, 10.371, 19.292], [2.246, 4.971, 16.452], [6.091, 3.499, 16.325], [2.496, 0.188, 17.382], [9.343, 5.482, 16.388], [5.078, 3.25, 18.97], [3.716, 0.639, 19.852], [0.8, 4.371, 14.076], [3.153, 10.39, 11.124], [7.01, 9.848, 15.288], [6.165, 4.769, 12.291], [1.512, 0.645, 14.6], [3.718, 8.522, 12.54], [9.413, 2.645, 16.475], [1.961, 3.513, 15.232], [3.658, 6.137, 16.09], [10.128, 1.42, 12.86], [2.094, 1.56, 16.047], [6.874, 7.172, 15.938], [4.41, 4.43, 12.548], [6.037, 8.401, 14.71], [3.286, 5.752, 12.581]]}, "structure_after_r2SCAN": {"cell_angstrom": [10.5, 10.5, 29.0], "elements": "O Si Si O O O Si O O O O Si O Si Si O Si Si O O O Si Si O O O O O O O O O Si O O O Si Si O O O Si O O O O Si O Si O Si O O O O Si O O Si Si O O Si Si O O Si O Si O O O Hf O O Hf O O Hf O O O Hf Hf Hf O O Hf O O Hf O O Hf O O O Hf O O O O O O Hf Hf O O O O O O O O O O O Hf Hf O O O O O O Hf Hf O O Hf O O Hf Hf Hf O O O O Hf O Hf Hf Hf Ti O O Li O O Ti Li O O O O Ti O O O Ti O Ti Ti O", "tags": "110111100111101011111011101101111001010000000011000001100111110010010000122122112221122122111222111111122111211212221221112122122211222221111221111111111111111111111", "positions_angstrom": [[1.423, 2.572, 9.945], [2.43, 8.572, 9.338], [0.545, 3.571, 9.023], [3.585, 9.689, 9.343], [0.013, 4.681, 10.098], [7.922, 2.902, 12.284], [4.929, 2.708, 15.166], [4.433, 6.752, 5.436], [5.133, 9.379, 5.932], [7.665, 0.436, 12.987], [4.806, 5.392, 9.675], [9.788, 5.887, 10.87], [6.183, 8.716, 12.947], [8.955, 9.348, 7.073], [5.076, 8.917, 11.779], [5.259, 4.156, 5.492], [0.243, 8.648, 11.438], [7.148, 0.812, 14.481], [4.003, 8.79, 15.238], [3.513, 3.159, 11.56], [8.788, 5.268, 11.99], [8.358, 6.497, 8.327], [0.814, 0.502, 13.117], [4.479, 4.032, 14.284], [1.042, 3.631, 12.418], [4.256, 7.725, 7.874], [8.886, 6.671, 9.812], [0.528, 9.413, 12.867], [6.817, 6.023, 8.25], [5.784, 1.683, 14.291], [9.418, 9.192, 10.737], [4.789, 8.785, 18.132], [5.389, 9.819, 9.539], [9.848, 2.943, 8.049], [9.446, 10.3, 8.287], [5.366, 8.235, 10.324], [4.066, 5.213, 5.87], [1.96, 2.684, 11.494], [5.896, 3.523, 7.903], [5.955, 1.586, 5.977], [10.474, 4.151, 5.76], [6.244, 3.152, 6.357], [1.408, 8.662, 8.11], [2.59, 8.597, 5.869], [10.284, 9.016, 6.148], [8.441, 7.936, 7.647], [7.5, 4.309, 11.658], [8.729, 1.142, 10.541], [6.064, 0.06, 6.591], [7.864, 3.404, 6.17], [1.165, 8.214, 6.577], [2.559, 4.74, 5.423], [1.379, 4.453, 7.926], [7.114, 9.805, 9.56], [1.942, 1.126, 12.078], [1.242, 4.994, 6.374], [0.971, 6.608, 6.406], [2.68, 6.942, 9.561], [8.568, 1.445, 12.116], [8.634, 10.223, 9.732], [5.08, 10.464, 11.126], [7.19, 4.177, 10.069], [9.262, 3.897, 6.835], [3.867, 6.323, 8.663], [0.187, 7.024, 11.623], [5.434, 0.229, 8.091], [4.122, 8.143, 6.276], [1.553, 9.067, 10.614], [6.134, 4.733, 8.964], [9.126, 5.378, 7.476], [7.634, 10.082, 6.434], [3.843, 5.244, 7.47], [3.014, 9.016, 17.038], [5.129, 7.815, 21.7], [5.128, 10.539, 21.506], [1.542, 10.615, 19.356], [8.629, 7.815, 21.698], [6.881, 5.329, 23.461], [6.75, 7.701, 18.069], [8.341, 1.681, 17.836], [8.631, 10.538, 21.507], [-0.122, 2.888, 23.511], [8.629, 4.036, 23.088], [8.669, 5.188, 19.276], [6.489, 2.729, 18.186], [3.378, 5.33, 23.462], [8.627, 2.564, 21.698], [3.072, 7.222, 13.92], [3.378, 8.137, 23.513], [6.878, 2.887, 23.517], [8.647, 0.378, 19.294], [-0.063, 1.216, 19.906], [6.799, 1.338, 19.884], [8.63, 9.285, 23.09], [-0.121, 8.137, 23.513], [-0.12, 10.58, 23.464], [9.629, 4.218, 15.074], [1.418, 5.095, 19.374], [6.841, 6.644, 19.803], [8.699, 6.975, 17.842], [3.638, 2.007, 15.764], [5.477, 1.058, 17.681], [10.02, 9.653, 18.47], [-0.122, 5.33, 23.462], [1.63, 4.035, 23.088], [5.347, 5.599, 15.76], [3.293, 6.062, 19.828], [1.365, 8.178, 16.414], [6.879, 10.578, 23.464], [2.434, 4.151, 17.824], [0.299, 2.275, 16.834], [8.631, 5.289, 21.504], [7.034, 4.106, 19.623], [1.63, 10.538, 21.507], [5.13, 5.289, 21.505], [5.13, 2.564, 21.701], [8.316, 4.216, 17.389], [5.13, 4.036, 23.088], [6.878, 6.7, 21.988], [0.668, 5.845, 17.462], [8.248, 1.741, 15.208], [0.027, 6.666, 19.8], [1.63, 2.564, 21.699], [5.001, 6.71, 14.103], [3.379, 2.888, 23.514], [3.379, 1.449, 21.99], [5.096, 5.164, 19.477], [6.88, 8.137, 23.515], [1.628, 5.289, 21.505], [1.629, 9.285, 23.089], [-0.234, 4.067, 19.537], [1.959, 8.702, 18.878], [-0.122, 6.699, 21.987], [5.13, 9.286, 23.09], [-0.122, 1.449, 21.988], [1.628, 7.816, 21.697], [3.379, 10.579, 23.465], [1.272, 6.074, 14.426], [5.504, 6.018, 17.7], [0.184, 7.844, 18.042], [7.175, 9.43, 18.988], [6.878, 1.45, 21.99], [3.378, 6.7, 21.987], [5.26, 10.499, 19.244], [1.969, 5.066, 16.403], [5.849, 3.564, 16.242], [2.224, 0.347, 17.336], [9.096, 5.635, 16.337], [4.732, 3.41, 18.862], [3.376, 0.8, 19.804], [0.557, 4.476, 13.999], [3.091, 10.461, 11.064], [6.786, 9.958, 15.292], [6.152, 4.87, 12.31], [1.336, 0.694, 14.628], [3.628, 8.57, 12.489], [9.124, 2.794, 16.428], [1.71, 3.625, 15.18], [3.42, 6.144, 15.97], [10.02, 1.398, 12.833], [1.85, 1.719, 16.024], [6.633, 7.28, 15.919], [4.352, 4.527, 12.444], [5.813, 8.503, 14.708], [3.17, 5.803, 12.498]]}, "run_times": ["melt and quench of 2 cells with the learned potential PET-MAD, 64 runs (165 atoms): 2,270 to 5,485 s each on 4 vCPUs (AMD EPYC, Intel Xeon).", "r²SCAN relaxation, 128 runs (165 atoms): 124 to 843 s each on 16 vCPUs (AMD EPYC, Intel Xeon).", "HSE06 single point, 4 runs (165 atoms): 485 to 1,230 s each on 16 vCPUs (AMD EPYC, Intel Xeon)."]}